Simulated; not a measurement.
{"formula": "Na4Ce3PuS8", "space_group": "R-3m", "property": "magnetic ordering temperature, exchange couplings and magnons", "method": {"name": "r²SCAN linear response, with a classical Monte Carlo", "program": "The DFT code and UppASD 6.0.2", "known_error": "Our tests had too few crystals with such spins to give its error."}, "notes": ["These values belong to the calculated collinear order, which may well not be the real one, and another order would have others.", "Because of the f moments of Ce and Pu, none of the figures below is given as a value.", "The spins are turned slightly, with all the electrons free to relax, and the energy is mapped on E = −Σ J e·e over pairs of unit vectors, so a positive J favours parallel spins.", "The response is on a k-mesh of 32 points, with 332 empty bands and a smearing of 0.05 eV.", "The Curie–Weiss temperature is much rougher than an ordering temperature, and can have the wrong sign where couplings compete.", "The remaining notes are on the crystal's structure and ground state.", "r²SCAN leaves the 4f electron of trivalent Ce at the Fermi level, which can make an insulator a metal. A partly filled 4f shell has several states in r²SCAN, and a calculation can end in one that is up to 0.1 eV per atom above the lowest.", "A partly filled 5f shell has several states in r²SCAN, and a calculation can end in one that is up to 0.1 eV per atom above the lowest, with another gap and another ranking of the magnetic orders.", "r²SCAN puts the filled 5f levels of plutonium too high and the empty ones too low, so the real gap may be much wider than r²SCAN's.", "r²SCAN can choose the wrong magnetic order, or give one to a crystal that really has none."], "caution": "Some of these results are doubtful; see the notes after them.", "structure": {"cell": {"a": 8.307, "c": 19.788}, "sites": [["Na", "3a", 0, 0, 0], ["Na", "9e", 0.5, 0, 0], ["Ce", "9d", 0.5, 0, 0.5], ["Pu", "3b", 0, 0, 0.5], ["S", "6c", 0, 0, 0.2454], ["S", "18h", 0.1651, 0.8349, 0.5776]], "relaxed_in": "r²SCAN", "starting_structure": "a calculated one from the Alexandria database"}, "values": {"neel_temperature_K": null}, "ground_state": {"method": "r²SCAN", "program": "dft", "energy_above_hull_meV_per_atom": 0, "magnetic_order": "antiferromagnetic"}, "notes_on_the_results": {"notes": ["In this calculation it is an insulator, with a gap of 0.33 eV. That is judged on a k-mesh, between whose points so narrow a gap may close. Its spins are Ce 1.00 and Pu 4.98 μB, with what they induce around them. Spin–orbit coupling is left out, and the functional describes the f moments of Ce and Pu badly, so what follows may be far from the truth.", "The chief couplings in meV, each with the first atom's number of such neighbours and how their spins lie: Ce–Ce +0.03 (4 at 4.15 Å, 33% opposed), +0.06 (4 at 7.19 Å, 67% opposed); Ce–Pu +1.50 (1.33 at 4.15 Å, half opposed), +0.86 (0.667 at 4.15 Å, parallel), +0.03 (2 at 7.02 Å, 33% opposed), +0.07 (1.33 at 7.19 Å, half opposed), −0.02 (0.667 at 7.19 Å, opposed).", "All of one atom's couplings add up to: Ce +0.62, Pu +1.89 meV. In such a sum each counts as positive where it favours this order. The model fades them out between 7 and 14 Å, and each sum is of the faded ones, though the chief couplings are given whole. Pairs that the crystal's symmetry relates have different couplings in this order, which no Heisenberg model on a rigid lattice would give. The couplings are therefore averaged, and then add up to: Ce +0.85, Pu +2.47 meV. In the model, parallel spins lie 1.5 meV per spin below this order, with the structure held.", "Cooled in UppASD, the model ends in another collinear order, 1.5 meV per spin below this order. That gain is 71.0% of the cooled state's energy. In that state the Ce–Pu pairs at 4.15 Å that are opposed in this order have a mean cosine of +1.00, and the Ce–Ce pairs at 7.19 Å that are opposed in this order have a mean cosine of +1.00. That is for the averaged couplings. With those that were calculated, a small turn lowers this order's energy markedly, so a canted state or another order may lie lower.", "In a classical Monte Carlo (UppASD) the cooled state orders at 10 K, against 19 K in mean field. That state isn't the collinear order that was calculated. Couplings from small turns may not hold so far from the calculated order, so they suggest only that turning some spins would lower it. In one direction its order has next to no stiffness, since its layers or chains are hardly coupled or since couplings cancel, and a lone layer or chain of such spins never quite orders. So the Monte Carlo's figure is only an estimate: the temperature at which the order spreads across the finite sample that was simulated, or across one of its layers. Whether and where the real crystal orders would depend on its anisotropy and on quantum fluctuations, which are left out. The Curie–Weiss temperature is +12 K for these classical spins.", "In our tests this response put near neighbours' couplings up to about 4 meV too far in favour of the order that it started from. With couplings as weak as these, that can decide whether the order is stable, and raise its temperature and its magnons' energies and speeds.", "With the same couplings, quantum spins that all had one S would have mean-field and Curie–Weiss temperatures (S + 1)/S times as large as these classical ones. But the model's moments differ in size, and if the real spins do too, no such factor holds.", "The remaining notes are on the crystal's structure and ground state.", "The ground state's moments on plutonium are the spins alone, without the orbital moments that spin–orbit coupling brings. The real moments on plutonium, and their order, may be quite different, or they may vanish.", "The ground state's band edges weren't searched for again with spin–orbit coupling, so its gap with that may be too wide."]}, "run_times": {"this_property": ["r²SCAN single point (32 atoms, 24 k-points, spin-polarised, light settings): 2.5 min on 16 vCPUs (Intel Xeon).", "r²SCAN single point with exchange couplings (32 atoms, 32 k-points, spin-polarised): 21 min on 32 vCPUs (Intel Xeon).", "UppASD, classical Heisenberg Monte Carlo temperature scan with the model's ground state (8 spins and 408 couplings per cell, supercells of some thousands of spins): 21 s on 16 vCPUs (Intel Xeon).", "Together these used 12 vCPU-hours."]}}